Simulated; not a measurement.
{"formula": "TbBS3", "space_group": "Pna2_1", "property": "Pockels effect", "method": {"name": "r²SCAN perturbation theory for χ⁽²⁾, the Raman tensors, the Born charges and the vibrations at Γ, in a clamped cell at 0 K and at low optical frequency", "program": "Our DFT code, with our own scripts for combining those by Veithen, Gonze and Ghosez's formula", "known_error": "In our tests on ten bulk crystals with gaps over 1.5 eV in r²SCAN, a main entry was typically 16% from the measured one and 0.6 to 1.3 times it, but three or four times off against films of AlN and GaN, and other entries were rougher."}, "notes": ["r is in Voigt's notation, with x, y and z along a, b and c. Symmetry gives the entries that aren't listed, and all change sign in the inverted crystal.", "Each largest value is over all polarisations of the light and directions of the field. The field's sense, which isn't given, is the one that makes r positive, and its parts' signs follow that.", "A field E changes the refractive index n by −n³rE/2.", "The tests that give the known error had no compound of Tb.", "The remaining notes are on the crystal's structure and ground state.", "Tb is calculated as trivalent, with its 4f electrons held in the core, so their moment and levels are left out. Its PAW file is pslibrary's, regenerated with an added f projector that was set by agreement with VASP.", "The gap in r²SCAN is usually too narrow, but the 4f levels that are left out, above all Pr's and Tb's, can really lie inside a wide gap, and make the real one narrower still."], "structure": {"cell": {"a": 7.192, "b": 6.145, "c": 8.729}, "sites": [["Tb", "4a", 0.1213, 0.0535, 0], ["B", "4a", 0.1419, 0.6022, 0.1679], ["S", "4a", 0.0088, 0.373, 0.5041], ["S", "4a", 0.1746, 0.8274, 0.3014], ["S", "4a", 0.2079, 0.8656, 0.6955]], "relaxed_in": "r²SCAN", "starting_structure": "a measured one from the Crystallography Open Database"}, "values": {"largest_r_pm_per_V": 3.29, "largest_n3r_pm_per_V": 52.6, "largest_n3r_over_the_permittivity_along_the_field_pm_per_V": 3.76, "of_the_largest_r": {"light_polarised": "at θ = 53° from z and φ = 90° from x", "field": "at θ = 69° from z and φ = 90° from x", "electrons_part_pm_per_V": 1.76, "ions_part_pm_per_V": 1.53, "clamped_permittivity_along_the_field": 14.2, "vibrations_that_give_most": [{"frequency_cm-1": 92, "part_pm_per_V": 0.47, "kinetic_energy": "71% on Tb and 27% on S"}, {"frequency_cm-1": 288, "part_pm_per_V": 0.35, "kinetic_energy": "93% on S"}, {"frequency_cm-1": 130, "part_pm_per_V": 0.32, "kinetic_energy": "54% on S and 42% on Tb"}]}, "of_the_largest_n3r_over_the_permittivity": {"light_polarised": "at θ = 63° from z and φ = 90° from x", "field": "at θ = 45° from z and φ = 90° from x", "refractive_index": 2.518, "r_pm_per_V": 3.19, "electrons_part_pm_per_V": 1.75, "ions_part_pm_per_V": 1.43, "clamped_permittivity_along_the_field": 13.5, "vibrations_that_give_most": [{"frequency_cm-1": 92, "part_pm_per_V": 0.3, "kinetic_energy": "71% on Tb and 27% on S"}, {"frequency_cm-1": 131, "part_pm_per_V": 0.24, "kinetic_energy": "83% on S"}]}, "r_pm_per_V": {"r42": -3.18, "r23": -2.89, "r33": 1.76, "r13": 0.19, "r51": 0.03}, "electrons_parts_pm_per_V": {"r42": -1.73, "r23": -1.74, "r33": 1.46, "r13": 0.53, "r51": 0.5}, "ions_parts_pm_per_V": {"r42": -1.46, "r23": -1.14, "r33": 0.3, "r13": -0.34, "r51": -0.47}, "refractive_indices_for_light_polarised": {"along a": 2.45, "along b": 2.516, "along c": 2.528}}, "ground_state": {"method": "r²SCAN", "program": "our DFT code", "energy_above_hull_meV_per_atom": 15, "magnetic_order_without_4f_moments": "none"}, "notes_on_the_results": {"notes": ["The electrons' response keeps r²SCAN's own gap, which is about 2.7 eV on its k-mesh, though a mesh can miss the band edges. The cell is clamped, as above its acoustic resonances, so the part that a piezoelectric strain adds is left out.", "The product n³r is largest for about the same light and field as r."]}, "run_times": {"this_property": ["Our DFT code, r²SCAN DFPT Raman tensors and χ⁽²⁾ with their ground state (20 atoms, 48 k-points, 288-point k-mesh for the field's response in a reduced basis): 21 min on 16 vCPUs (AMD EPYC).", "Our DFT code, r²SCAN DFPT Γ-point phonons, permittivity and Born charges with their ground state (20 atoms, 54 k-points, 360-point k-mesh for the field's response in a reduced basis): 12 min on 16 vCPUs (AMD EPYC).", "Together these used 8.8 vCPU-hours."]}}